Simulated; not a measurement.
{"material": "amorphous Al₀.₈Nd₀.₂O₁.₅ on GaN", "family": "amorphous insulators on GaN and silicon carbide", "design": {"channel": "GaN", "host": "Al", "guest": "Nd", "share": 0.2, "nitrogen": 0}, "what": "one periodic stack of amorphous Al₀.₈Nd₀.₂O₁.₅ and GaN(0001), with two interfaces", "formula": "Al40Ga120Nd10H18N120O84", "method": "Quenched from the melt with the learned potential PET-MAD, and partly relaxed in r²SCAN (our DFT code) with the channel's inner planes held. The barriers use this stack's line-up, HSE06 edges for the channel, and dielectric-dependent PBE0 edges for the vibrating glass. The channel is two mirrored halves, whose backs are capped with hydrogen and face each other across a gap.", "check_against_measurements": {"summary": "Barriers for holes were compared with 18 photoemission values from three groups, mostly of simple oxides on GaN. A change of insulator within one group's values was 0.63 eV off, against 1.03 eV for predicting no change, but among the metal oxides alone it was hardly better than predicting no change. Barriers for electrons failed the same check (1.6 eV off, no better than no change), and oxynitrides, the interface's own dipole and the other properties are unchecked.", "properties": {"barrier for holes": {"bar": "missed, with an error in a change of 0.63 eV, where 0.5 was allowed and predicting no change gives 1.03", "least_change_taken_as_resolved": "0.65 eV"}}, "failed": {"barrier for electrons": "an error in a change of 1.63 eV, against a bar of 0.50 and 1.60 for predicting no change"}}, "known_limit": "Against 12 measured cases on GaN and SiC, ten of this method's conduction edges were within about 0.8 eV, as often high as low. MgO's was about 3 eV too low, and that of an oxide of Al and Ti 1.5 eV too high. So a change in the barrier for electrons between insulators was no better than predicting none. Where our DFT code holds a lanthanide's 4f shell in the core, it uses pslibrary's PAW files with an added f projector. That projector was set by agreement with VASP, so a repeat in VASP isn't wholly independent.", "caveats": ["The learned potential treated Nd as La. DFT has Nd with its 4f shell in the core, so the edges leave out any 4f levels.", "By our own rule, a cell is partly crystallised if its cations' strongest Bragg peak is over half a perfect crystal's. Glassy ones have 0.15 to 0.4 of it, and some lie between.", "The hybrid's gaps of these glasses can miss those of real films by about 2 eV either way. Silica's is 9.9 eV against a measured 8.9 (Afanas'ev and Stesmans, 2000), and MgO's barriers on GaN are 2.3 eV for holes and 0.1 for electrons, against a measured 1.2 and 2.8 (Supardan and colleagues, 2019)."], "against_photoemission": "This very pair wasn't compared. In the check's Al₂O₃ on GaN, the insulator's conduction edge over the channel's valence edge is 0.13 eV above the median of 3 series of measurements (whose values span 0.8 eV), and the barrier for holes is within 0.1 eV of the median of 2 series of measurements (whose values span 0.8 eV). This design may miss by another amount.", "quench_ps": 14.1, "partly_crystallised": false, "strongest_bragg_peak_of_the_cations": 0.152, "barriers_ev": {"electrons": 1.673, "holes": 1.9}, "r2scan_gap_at_one_k_point_ev": 2.199, "largest_force_left_ev_angstrom": 0.091, "structure_from_learned_potential": {"lattice_angstrom": [[9.567, 5.524, 0.0], [-9.567, 5.524, 0.0], [0.0, 0.0, 46.661]], "sites_fractional": [["Ga", 0.0112, 0.4998, 0.6035], ["Ga", 0.1667, 0.8343, 0.6003], ["Ga", 0.0051, 0.0028, 0.595], ["Ga", 0.1708, 0.332, 0.6024], ["Ga", 0.3391, 0.6709, 0.6006], ["Ga", 0.3342, 0.1662, 0.5996], ["Ga", 0.4979, 0.4937, 0.6035], ["Ga", 0.6747, 0.8403, 0.6018], ["Ga", 0.5032, 0.0025, 0.6021], ["Ga", 0.669, 0.3373, 0.601], ["Ga", 0.8364, 0.6632, 0.601], ["Ga", 0.8405, 0.1694, 0.5993], ["N", 0.17, 0.6694, 0.5882], ["N", 0.335, 0.999, 0.5874], ["N", 0.1727, 0.1713, 0.5857], ["N", 0.3361, 0.5005, 0.5886], ["N", 0.5068, 0.8382, 0.5879], ["N", 0.5012, 0.3336, 0.5871], ["N", 0.6655, 0.6648, 0.5898], ["N", 0.8351, 0.0019, 0.5855], ["N", 0.6709, 0.169, 0.5885], ["N", 0.8422, 0.4986, 0.5882], ["N", 0.0016, 0.8309, 0.5857], ["N", 0.0072, 0.335, 0.5873], ["Ga", 0.1664, 0.6665, 0.5459], ["Ga", 0.3335, 0.9996, 0.5455], ["Ga", 0.1684, 0.1687, 0.5445], ["Ga", 0.3338, 0.4996, 0.5463], ["Ga", 0.5012, 0.8344, 0.5459], ["Ga", 0.5004, 0.334, 0.5455], ["Ga", 0.666, 0.6661, 0.5467], ["Ga", 0.8322, 0.9999, 0.5444], ["Ga", 0.6669, 0.1669, 0.546], ["Ga", 0.8353, 0.4997, 0.5461], ["Ga", 0.0002, 0.8318, 0.5446], ["Ga", 0.0016, 0.3343, 0.5457], ["N", 0.0, 0.5, 0.5319], ["N", 0.1667, 0.8333, 0.5319], ["N", 0.0, 0.0, 0.5319], ["N", 0.1667, 0.3333, 0.5319], ["N", 0.3333, 0.6667, 0.5319], ["N", 0.3333, 0.1667, 0.5319], ["N", 0.5, 0.5, 0.5319], ["N", 0.6667, 0.8333, 0.5319], ["N", 0.5, 0.0, 0.5319], ["N", 0.6667, 0.3333, 0.5319], ["N", 0.8333, 0.6667, 0.5319], ["N", 0.8333, 0.1667, 0.5319], ["Ga", 0.0, 0.5, 0.49], ["Ga", 0.1667, 0.8333, 0.49], ["Ga", 0.0, 0.0, 0.49], ["Ga", 0.1667, 0.3333, 0.49], ["Ga", 0.3333, 0.6667, 0.49], ["Ga", 0.3333, 0.1667, 0.49], ["Ga", 0.5, 0.5, 0.49], ["Ga", 0.6667, 0.8333, 0.49], ["Ga", 0.5, 0.0, 0.49], ["Ga", 0.6667, 0.3333, 0.49], ["Ga", 0.8333, 0.6667, 0.49], ["Ga", 0.8333, 0.1667, 0.49], ["N", 0.1667, 0.6667, 0.4763], ["N", 0.3333, 1.0, 0.4763], ["N", 0.1667, 0.1667, 0.4763], ["N", 0.3333, 0.5, 0.4763], ["N", 0.5, 0.8333, 0.4763], ["N", 0.5, 0.3333, 0.4763], ["N", 0.6667, 0.6667, 0.4763], ["N", 0.8333, 1.0, 0.4763], ["N", 0.6667, 0.1667, 0.4763], ["N", 0.8333, 0.5, 0.4763], ["N", 0.0, 0.8333, 0.4763], ["N", 1.0, 0.3333, 0.4763], ["Ga", 0.1667, 0.6667, 0.4343], ["Ga", 0.3333, 1.0, 0.4343], ["Ga", 0.1667, 0.1667, 0.4343], ["Ga", 0.3333, 0.5, 0.4343], ["Ga", 0.5, 0.8333, 0.4343], ["Ga", 0.5, 0.3333, 0.4343], ["Ga", 0.6667, 0.6667, 0.4343], ["Ga", 0.8333, 1.0, 0.4343], ["Ga", 0.6667, 0.1667, 0.4343], ["Ga", 0.8333, 0.5, 0.4343], ["Ga", 0.0, 0.8333, 0.4343], ["Ga", 1.0, 0.3333, 0.4343], ["N", 0.0, 0.5, 0.4206], ["N", 0.1667, 0.8333, 0.4206], ["N", 0.0, 0.0, 0.4206], ["N", 0.1667, 0.3333, 0.4206], ["N", 0.3333, 0.6667, 0.4206], ["N", 0.3333, 0.1667, 0.4206], ["N", 0.5, 0.5, 0.4206], ["N", 0.6667, 0.8333, 0.4206], ["N", 0.5, 0.0, 0.4206], ["N", 0.6667, 0.3333, 0.4206], ["N", 0.8333, 0.6667, 0.4206], ["N", 0.8333, 0.1667, 0.4206], ["Ga", 0.0, 0.5, 0.3787], ["Ga", 0.1667, 0.8333, 0.3787], ["Ga", 0.0, 0.0, 0.3787], ["Ga", 0.1667, 0.3333, 0.3787], ["Ga", 0.3333, 0.6667, 0.3787], ["Ga", 0.3333, 0.1667, 0.3787], ["Ga", 0.5, 0.5, 0.3787], ["Ga", 0.6667, 0.8333, 0.3787], ["Ga", 0.5, 0.0, 0.3787], ["Ga", 0.6667, 0.3333, 0.3787], ["Ga", 0.8333, 0.6667, 0.3787], ["Ga", 0.8333, 0.1667, 0.3787], ["N", 0.1667, 0.6667, 0.3649], ["N", 0.3333, 1.0, 0.3649], ["N", 0.1667, 0.1667, 0.3649], ["N", 0.3333, 0.5, 0.3649], ["N", 0.5, 0.8333, 0.3649], ["N", 0.5, 0.3333, 0.3649], ["N", 0.6667, 0.6667, 0.3649], ["N", 0.8333, 1.0, 0.3649], ["N", 0.6667, 0.1667, 0.3649], ["N", 0.8333, 0.5, 0.3649], ["N", 0.0, 0.8333, 0.3649], ["N", 1.0, 0.3333, 0.3649], ["H", 0.3333, 1.0, 0.3431], ["H", 0.1667, 0.1667, 0.3431], ["H", 0.3333, 0.5, 0.3431], ["H", 0.5, 0.8333, 0.3431], ["H", 0.6667, 0.6667, 0.3431], ["H", 0.6667, 0.1667, 0.3431], ["H", 0.8333, 0.5, 0.3431], ["H", 0.0, 0.8333, 0.3431], ["H", 1.0, 0.3333, 0.3431], ["Ga", 0.9994, 0.4996, 0.0003], ["Ga", 0.1695, 0.8341, 0.0021], ["Ga", 0.998, 0.0007, 0.0038], ["Ga", 0.1691, 0.3356, 0.0007], ["Ga", 0.3319, 0.6646, 0.9995], ["Ga", 0.3331, 0.1664, 0.9986], ["Ga", 0.5061, 0.5015, 0.9987], ["Ga", 0.6603, 0.8261, 0.0009], ["Ga", 0.4992, 0.9997, 0.9982], ["Ga", 0.6676, 0.3323, 0.0008], ["Ga", 0.8365, 0.6706, 0.9971], ["Ga", 0.8354, 0.1684, 0.001], ["N", 0.167, 0.6656, 0.0141], ["N", 0.3344, 0.0029, 0.0139], ["N", 0.1683, 0.1683, 0.0136], ["N", 0.3393, 0.5029, 0.013], ["N", 0.4959, 0.8311, 0.0135], ["N", 0.499, 0.332, 0.0137], ["N", 0.6705, 0.6653, 0.0136], ["N", 0.8289, 0.9977, 0.0149], ["N", 0.6658, 0.1641, 0.0135], ["N", 0.8341, 0.5032, 0.0128], ["N", 0.0014, 0.833, 0.0141], ["N", 0.0014, 0.3342, 0.0146], ["Ga", 0.167, 0.6662, 0.0558], ["Ga", 0.3343, 0.0014, 0.0555], ["Ga", 0.1682, 0.1676, 0.0557], ["Ga", 0.3351, 0.5011, 0.0552], ["Ga", 0.4993, 0.8333, 0.0553], ["Ga", 0.4996, 0.3333, 0.0553], ["Ga", 0.6676, 0.6661, 0.0553], ["Ga", 0.832, 0.9997, 0.0562], ["Ga", 0.6662, 0.1659, 0.0554], ["Ga", 0.8336, 0.5011, 0.0551], ["Ga", 0.9995, 0.8321, 0.0559], ["Ga", 0.0002, 0.3334, 0.0559], ["N", 0.0, 0.5, 0.0694], ["N", 0.1667, 0.8333, 0.0694], ["N", 0.0, 0.0, 0.0694], ["N", 0.1667, 0.3333, 0.0694], ["N", 0.3333, 0.6667, 0.0694], ["N", 0.3333, 0.1667, 0.0694], ["N", 0.5, 0.5, 0.0694], ["N", 0.6667, 0.8333, 0.0694], ["N", 0.5, 0.0, 0.0694], ["N", 0.6667, 0.3333, 0.0694], ["N", 0.8333, 0.6667, 0.0694], ["N", 0.8333, 0.1667, 0.0694], ["Ga", 0.0, 0.5, 0.1113], ["Ga", 0.1667, 0.8333, 0.1113], ["Ga", 0.0, 0.0, 0.1113], ["Ga", 0.1667, 0.3333, 0.1113], ["Ga", 0.3333, 0.6667, 0.1113], ["Ga", 0.3333, 0.1667, 0.1113], ["Ga", 0.5, 0.5, 0.1113], ["Ga", 0.6667, 0.8333, 0.1113], ["Ga", 0.5, 0.0, 0.1113], ["Ga", 0.6667, 0.3333, 0.1113], ["Ga", 0.8333, 0.6667, 0.1113], ["Ga", 0.8333, 0.1667, 0.1113], ["N", 0.1667, 0.6667, 0.125], ["N", 0.3333, 1.0, 0.125], ["N", 0.1667, 0.1667, 0.125], ["N", 0.3333, 0.5, 0.125], ["N", 0.5, 0.8333, 0.125], ["N", 0.5, 0.3333, 0.125], ["N", 0.6667, 0.6667, 0.125], ["N", 0.8333, 1.0, 0.125], ["N", 0.6667, 0.1667, 0.125], ["N", 0.8333, 0.5, 0.125], ["N", 0.0, 0.8333, 0.125], ["N", 1.0, 0.3333, 0.125], ["Ga", 0.1667, 0.6667, 0.167], ["Ga", 0.3333, 1.0, 0.167], ["Ga", 0.1667, 0.1667, 0.167], ["Ga", 0.3333, 0.5, 0.167], ["Ga", 0.5, 0.8333, 0.167], ["Ga", 0.5, 0.3333, 0.167], ["Ga", 0.6667, 0.6667, 0.167], ["Ga", 0.8333, 1.0, 0.167], ["Ga", 0.6667, 0.1667, 0.167], ["Ga", 0.8333, 0.5, 0.167], ["Ga", 0.0, 0.8333, 0.167], ["Ga", 1.0, 0.3333, 0.167], ["N", 0.0, 0.5, 0.1807], ["N", 0.1667, 0.8333, 0.1807], ["N", 0.0, 0.0, 0.1807], ["N", 0.1667, 0.3333, 0.1807], ["N", 0.3333, 0.6667, 0.1807], ["N", 0.3333, 0.1667, 0.1807], ["N", 0.5, 0.5, 0.1807], ["N", 0.6667, 0.8333, 0.1807], ["N", 0.5, 0.0, 0.1807], ["N", 0.6667, 0.3333, 0.1807], ["N", 0.8333, 0.6667, 0.1807], ["N", 0.8333, 0.1667, 0.1807], ["Ga", 0.0, 0.5, 0.2226], ["Ga", 0.1667, 0.8333, 0.2226], ["Ga", 0.0, 0.0, 0.2226], ["Ga", 0.1667, 0.3333, 0.2226], ["Ga", 0.3333, 0.6667, 0.2226], ["Ga", 0.3333, 0.1667, 0.2226], ["Ga", 0.5, 0.5, 0.2226], ["Ga", 0.6667, 0.8333, 0.2226], ["Ga", 0.5, 0.0, 0.2226], ["Ga", 0.6667, 0.3333, 0.2226], ["Ga", 0.8333, 0.6667, 0.2226], ["Ga", 0.8333, 0.1667, 0.2226], ["N", 0.1667, 0.6667, 0.2364], ["N", 0.3333, 1.0, 0.2364], ["N", 0.1667, 0.1667, 0.2364], ["N", 0.3333, 0.5, 0.2364], ["N", 0.5, 0.8333, 0.2364], ["N", 0.5, 0.3333, 0.2364], ["N", 0.6667, 0.6667, 0.2364], ["N", 0.8333, 1.0, 0.2364], ["N", 0.6667, 0.1667, 0.2364], ["N", 0.8333, 0.5, 0.2364], ["N", 0.0, 0.8333, 0.2364], ["N", 1.0, 0.3333, 0.2364], ["H", 0.3333, 1.0, 0.2582], ["H", 0.1667, 0.1667, 0.2582], ["H", 0.3333, 0.5, 0.2582], ["H", 0.5, 0.8333, 0.2582], ["H", 0.6667, 0.6667, 0.2582], ["H", 0.6667, 0.1667, 0.2582], ["H", 0.8333, 0.5, 0.2582], ["H", 0.0, 0.8333, 0.2582], ["H", 1.0, 0.3333, 0.2582], ["Nd", 0.4523, 0.7449, 0.8849], ["Al", 0.0258, 0.2974, 0.6616], ["O", 0.2781, 0.5052, 0.685], ["Nd", 0.5278, 0.6951, 0.6708], ["O", 0.3163, 0.6628, 0.8099], ["O", 0.3364, 0.9945, 0.6915], ["Al", 0.3648, 0.5473, 0.8247], ["Al", 0.6143, 0.8507, 0.7441], ["O", 0.3899, 0.1659, 0.8022], ["O", 0.8444, 0.1509, 0.9618], ["O", 0.6678, 0.0206, 0.7576], ["O", 0.2408, 0.8636, 0.747], ["O", 0.1622, 0.8617, 0.6422], ["Nd", 0.8266, 0.7028, 0.7188], ["Al", 0.3826, 0.4073, 0.8774], ["O", 0.2957, 0.6574, 0.9578], ["Al", 0.3244, 0.2922, 0.6606], ["Nd", 0.0882, 0.1833, 0.9252], ["O", 0.5666, 0.1792, 0.8461], ["O", 0.6672, 0.8249, 0.9618], ["O", 0.6051, 0.1726, 0.7193], ["Al", 0.1355, 0.1099, 0.8571], ["Al", 0.4405, 0.1566, 0.711], ["O", 0.5314, 0.7334, 0.7739], ["O", 0.0404, 0.7013, 0.8491], ["O", 0.4826, 0.7317, 0.7202], ["O", 0.5314, 0.3318, 0.9115], ["O", 0.6416, 0.9704, 0.8727], ["O", 0.9781, 0.9866, 0.9639], ["O", 0.5502, 0.9715, 0.8094], ["O", 0.6468, 0.5819, 0.7583], ["O", 0.0974, 0.9259, 0.7147], ["O", 0.4762, 0.4565, 0.6441], ["O", 0.9503, 0.3608, 0.6869], ["Al", 0.3173, 0.8233, 0.9468], ["O", 0.2403, 0.027, 0.8646], ["Al", 0.8706, 0.0057, 0.6543], ["O", 0.7304, 0.2413, 0.7844], ["O", 0.7178, 0.561, 0.857], ["O", 0.0344, 0.9489, 0.8338], ["Al", 0.7361, 0.0858, 0.7959], ["O", 0.2178, 0.2109, 0.6921], ["Al", 0.4756, 0.5473, 0.7644], ["O", 0.0706, 0.483, 0.6408], ["Nd", 0.1433, 0.7054, 0.786], ["O", 0.8424, 0.0007, 0.9174], ["O", 0.3316, 0.1601, 0.7394], ["Nd", 0.8317, 0.3442, 0.9269], ["Al", 0.4926, 0.7928, 0.8059], ["O", 0.1812, 0.3588, 0.9618], ["O", 0.7587, 0.4417, 0.6894], ["O", 0.346, 0.4453, 0.7384], ["O", 0.4885, 0.0234, 0.6412], ["O", 0.0063, 0.4863, 0.9612], ["Al", 0.831, 0.4139, 0.801], ["O", 0.6611, 0.427, 0.8055], ["O", 0.789, 0.8968, 0.7334], ["Al", 0.7349, 0.2127, 0.7464], ["Al", 0.1893, 0.8188, 0.7098], ["Al", 0.0063, 0.4006, 0.7575], ["O", 0.7502, 0.8034, 0.8748], ["O", 0.7861, 0.7439, 0.81], ["Al", 0.8086, 0.981, 0.8815], ["O", 0.5407, 0.4959, 0.96], ["O", 0.1108, 0.9701, 0.9185], ["Al", 0.1531, 0.4877, 0.9459], ["Al", 0.6257, 0.4473, 0.6685], ["O", 0.0883, 0.4081, 0.9122], ["Al", 0.9035, 0.0589, 0.7517], ["Al", 0.2577, 0.2662, 0.7284], ["Al", 0.916, 0.4795, 0.7048], ["O", 0.8977, 0.5895, 0.7842], ["O", 0.0109, 0.6633, 0.7075], ["Al", 0.6965, 0.1377, 0.8577], ["O", 0.8636, 0.4064, 0.7397], ["Al", 0.3547, 0.2884, 0.816], ["O", 0.8633, 0.5439, 0.9006], ["Al", 0.7426, 0.5908, 0.7888], ["Al", 0.9394, 0.9147, 0.8021], ["Al", 0.6299, 0.3767, 0.8418], ["Al", 0.8861, 0.5717, 0.8637], ["Al", 0.1768, 0.9878, 0.7493], ["O", 0.8304, 0.4194, 0.841], ["O", 0.6499, 0.6013, 0.6867], ["O", 0.8682, 0.1705, 0.6392], ["O", 0.1754, 0.3053, 0.6422], ["Nd", 0.3462, 0.0755, 0.9082], ["O", 0.0454, 0.9046, 0.7754], ["O", 0.4856, 0.5635, 0.8969], ["O", 0.6632, 0.3543, 0.6397], ["O", 0.658, 0.3233, 0.9615], ["Nd", 0.0196, 0.33, 0.8532], ["O", 0.3534, 0.6889, 0.6395], ["Al", 0.2141, 0.5968, 0.6633], ["O", 0.1875, 0.237, 0.8293], ["O", 0.0046, 0.4319, 0.7948], ["Nd", 0.6993, 0.6124, 0.9178], ["O", 0.1695, 0.8367, 0.9613], ["O", 0.1635, 0.5425, 0.7452], ["O", 0.2803, 0.8949, 0.8204], ["O", 0.9123, 0.2206, 0.7482], ["O", 0.4625, 0.9705, 0.9601], ["O", 0.3177, 0.1503, 0.6396], ["O", 0.9578, 0.1277, 0.6826], ["O", 0.8639, 0.6751, 0.6393], ["Al", 0.9886, 0.8383, 0.6502], ["Nd", 0.7, 0.214, 0.6699], ["Al", 0.1453, 0.8789, 0.8433], ["O", 0.2484, 0.2424, 0.8881], ["Al", 0.4402, 0.0575, 0.8186], ["O", 0.462, 0.3666, 0.8477], ["O", 0.3979, 0.4541, 0.7976], ["O", 0.2929, 0.4909, 0.8582], ["O", 0.7011, 0.8804, 0.6416], ["O", 0.0796, 0.1224, 0.7382], ["Al", 0.2951, 0.593, 0.7185], ["Al", 0.0312, 0.8648, 0.9482], ["Al", 0.0503, 0.0496, 0.6995], ["O", 0.8748, 0.7068, 0.9573], ["O", 0.8196, 0.2426, 0.8833], ["O", 0.2509, 0.7094, 0.6939], ["O", 0.8662, 0.0173, 0.789], ["O", 0.9959, 0.9881, 0.6336], ["O", 0.9176, 0.887, 0.6798], ["O", 0.3464, 0.1883, 0.9585], ["Al", 0.3303, 0.0062, 0.6539], ["O", 0.5388, 0.7004, 0.8335], ["O", 0.3376, 0.8384, 0.9094], ["Al", 0.8101, 0.981, 0.9531], ["Al", 0.7005, 0.7032, 0.8441], ["Al", 0.5108, 0.3314, 0.9488], ["O", 0.4759, 0.2909, 0.6847], ["O", 0.8109, 0.1535, 0.8299], ["O", 0.9822, 0.1092, 0.8709]]}, "structure_after_r2scan": {"lattice_angstrom": [[9.567, 5.524, 0.0], [-9.567, 5.524, 0.0], [0.0, 0.0, 46.661]], "sites_fractional": [["Ga", 0.0084, 0.4994, 0.6036], ["Ga", 0.1642, 0.8344, 0.6007], ["Ga", 0.0019, 0.0023, 0.5956], ["Ga", 0.1674, 0.3316, 0.603], ["Ga", 0.3361, 0.6706, 0.6011], ["Ga", 0.3314, 0.1658, 0.6002], ["Ga", 0.4947, 0.4929, 0.604], ["Ga", 0.6707, 0.8389, 0.6025], ["Ga", 0.5009, 0.003, 0.6029], ["Ga", 0.6664, 0.3378, 0.6015], ["Ga", 0.8345, 0.6631, 0.6013], ["Ga", 0.8366, 0.1687, 0.5999], ["N", 0.1677, 0.6695, 0.5883], ["N", 0.333, 0.9991, 0.5877], ["N", 0.1699, 0.1708, 0.5861], ["N", 0.3333, 0.5, 0.5889], ["N", 0.5043, 0.8385, 0.5883], ["N", 0.4985, 0.3332, 0.5874], ["N", 0.6631, 0.6643, 0.5901], ["N", 0.8318, 0.0011, 0.586], ["N", 0.668, 0.1694, 0.5887], ["N", 0.8397, 0.4984, 0.5883], ["N", 0.9999, 0.8316, 0.5858], ["N", 0.0042, 0.3339, 0.5876], ["Ga", 0.1661, 0.6667, 0.5461], ["Ga", 0.3334, 0.9997, 0.5458], ["Ga", 0.1681, 0.1688, 0.5449], ["Ga", 0.3334, 0.4994, 0.5465], ["Ga", 0.5009, 0.8346, 0.5462], ["Ga", 0.5, 0.3339, 0.5458], ["Ga", 0.6655, 0.666, 0.5469], ["Ga", 0.8318, 0.9998, 0.5448], ["Ga", 0.6664, 0.167, 0.5463], ["Ga", 0.8349, 0.4996, 0.5463], ["Ga", 0.0001, 0.832, 0.5448], ["Ga", 0.0012, 0.334, 0.5459], ["N", 0.0, 0.5, 0.5319], ["N", 0.1667, 0.8333, 0.5319], ["N", 0.0, 0.0, 0.5319], ["N", 0.1667, 0.3333, 0.5319], ["N", 0.3333, 0.6667, 0.5319], ["N", 0.3333, 0.1667, 0.5319], ["N", 0.5, 0.5, 0.5319], ["N", 0.6667, 0.8333, 0.5319], ["N", 0.5, 0.0, 0.5319], ["N", 0.6667, 0.3333, 0.5319], ["N", 0.8333, 0.6667, 0.5319], ["N", 0.8333, 0.1667, 0.5319], ["Ga", 0.0, 0.5, 0.49], ["Ga", 0.1667, 0.8333, 0.49], ["Ga", 0.0, 0.0, 0.49], ["Ga", 0.1667, 0.3333, 0.49], ["Ga", 0.3333, 0.6667, 0.49], ["Ga", 0.3333, 0.1667, 0.49], ["Ga", 0.5, 0.5, 0.49], ["Ga", 0.6667, 0.8333, 0.49], ["Ga", 0.5, 0.0, 0.49], ["Ga", 0.6667, 0.3333, 0.49], ["Ga", 0.8333, 0.6667, 0.49], ["Ga", 0.8333, 0.1667, 0.49], ["N", 0.1667, 0.6667, 0.4763], ["N", 0.3333, 1.0, 0.4763], ["N", 0.1667, 0.1667, 0.4763], ["N", 0.3333, 0.5, 0.4763], ["N", 0.5, 0.8333, 0.4763], ["N", 0.5, 0.3333, 0.4763], ["N", 0.6667, 0.6667, 0.4763], ["N", 0.8333, 1.0, 0.4763], ["N", 0.6667, 0.1667, 0.4763], ["N", 0.8333, 0.5, 0.4763], ["N", 0.0, 0.8333, 0.4763], ["N", 1.0, 0.3333, 0.4763], ["Ga", 0.1667, 0.6667, 0.4343], ["Ga", 0.3333, 1.0, 0.4343], ["Ga", 0.1667, 0.1667, 0.4343], ["Ga", 0.3333, 0.5, 0.4343], ["Ga", 0.5, 0.8333, 0.4343], ["Ga", 0.5, 0.3333, 0.4343], ["Ga", 0.6667, 0.6667, 0.4343], ["Ga", 0.8333, 1.0, 0.4343], ["Ga", 0.6667, 0.1667, 0.4343], ["Ga", 0.8333, 0.5, 0.4343], ["Ga", 0.0, 0.8333, 0.4343], ["Ga", 1.0, 0.3333, 0.4343], ["N", 0.0, 0.5, 0.4206], ["N", 0.1667, 0.8333, 0.4206], ["N", 0.0, 0.0, 0.4206], ["N", 0.1667, 0.3333, 0.4206], ["N", 0.3333, 0.6667, 0.4206], ["N", 0.3333, 0.1667, 0.4206], ["N", 0.5, 0.5, 0.4206], ["N", 0.6667, 0.8333, 0.4206], ["N", 0.5, 0.0, 0.4206], ["N", 0.6667, 0.3333, 0.4206], ["N", 0.8333, 0.6667, 0.4206], ["N", 0.8333, 0.1667, 0.4206], ["Ga", 0.0, 0.5, 0.3787], ["Ga", 0.1667, 0.8333, 0.3787], ["Ga", 0.0, 0.0, 0.3787], ["Ga", 0.1667, 0.3333, 0.3787], ["Ga", 0.3333, 0.6667, 0.3787], ["Ga", 0.3333, 0.1667, 0.3787], ["Ga", 0.5, 0.5, 0.3787], ["Ga", 0.6667, 0.8333, 0.3787], ["Ga", 0.5, 0.0, 0.3787], ["Ga", 0.6667, 0.3333, 0.3787], ["Ga", 0.8333, 0.6667, 0.3787], ["Ga", 0.8333, 0.1667, 0.3787], ["N", 0.1667, 0.6667, 0.3649], ["N", 0.3333, 1.0, 0.3649], ["N", 0.1667, 0.1667, 0.3649], ["N", 0.3333, 0.5, 0.3649], ["N", 0.5, 0.8333, 0.3649], ["N", 0.5, 0.3333, 0.3649], ["N", 0.6667, 0.6667, 0.3649], ["N", 0.8333, 1.0, 0.3649], ["N", 0.6667, 0.1667, 0.3649], ["N", 0.8333, 0.5, 0.3649], ["N", 0.0, 0.8333, 0.3649], ["N", 1.0, 0.3333, 0.3649], ["H", 0.3333, 1.0, 0.3431], ["H", 0.1667, 0.1667, 0.3431], ["H", 0.3333, 0.5, 0.3431], ["H", 0.5, 0.8333, 0.3431], ["H", 0.6667, 0.6667, 0.3431], ["H", 0.6667, 0.1667, 0.3431], ["H", 0.8333, 0.5, 0.3431], ["H", 0.0, 0.8333, 0.3431], ["H", 1.0, 0.3333, 0.3431], ["Ga", 0.9979, 0.4986, 0.0], ["Ga", 0.1674, 0.8333, 0.0015], ["Ga", 0.9963, 0.0005, 0.0035], ["Ga", 0.1674, 0.334, 0.0001], ["Ga", 0.33, 0.6638, 0.9989], ["Ga", 0.3316, 0.1646, 0.9985], ["Ga", 0.5054, 0.5004, 0.9983], ["Ga", 0.6582, 0.8254, 0.0011], ["Ga", 0.4964, 0.9974, 0.9983], ["Ga", 0.6669, 0.3311, 0.0008], ["Ga", 0.8341, 0.6699, 0.9965], ["Ga", 0.8337, 0.1682, 0.0007], ["N", 0.1657, 0.6652, 0.0137], ["N", 0.3322, 0.0013, 0.0139], ["N", 0.1672, 0.1675, 0.0134], ["N", 0.3379, 0.5019, 0.0124], ["N", 0.4935, 0.8292, 0.0136], ["N", 0.4981, 0.331, 0.0135], ["N", 0.6692, 0.6644, 0.0134], ["N", 0.8276, 0.9975, 0.0148], ["N", 0.664, 0.1627, 0.0135], ["N", 0.8332, 0.5033, 0.0125], ["N", 0.9993, 0.8323, 0.0137], ["N", 0.0006, 0.3336, 0.0144], ["Ga", 0.1669, 0.6662, 0.0556], ["Ga", 0.3338, 0.001, 0.0554], ["Ga", 0.168, 0.1676, 0.0556], ["Ga", 0.3348, 0.501, 0.0549], ["Ga", 0.4986, 0.8329, 0.0553], ["Ga", 0.4994, 0.333, 0.0552], ["Ga", 0.6674, 0.6659, 0.0551], ["Ga", 0.8318, 0.9998, 0.0561], ["Ga", 0.6658, 0.1655, 0.0553], ["Ga", 0.8334, 0.5013, 0.0549], ["Ga", 0.9992, 0.8319, 0.0556], ["Ga", 0.0, 0.3333, 0.0557], ["N", 0.0, 0.5, 0.0694], ["N", 0.1667, 0.8333, 0.0694], ["N", 0.0, 0.0, 0.0694], ["N", 0.1667, 0.3333, 0.0694], ["N", 0.3333, 0.6667, 0.0694], ["N", 0.3333, 0.1667, 0.0694], ["N", 0.5, 0.5, 0.0694], ["N", 0.6667, 0.8333, 0.0694], ["N", 0.5, 0.0, 0.0694], ["N", 0.6667, 0.3333, 0.0694], ["N", 0.8333, 0.6667, 0.0694], ["N", 0.8333, 0.1667, 0.0694], ["Ga", 0.0, 0.5, 0.1113], ["Ga", 0.1667, 0.8333, 0.1113], ["Ga", 0.0, 0.0, 0.1113], ["Ga", 0.1667, 0.3333, 0.1113], ["Ga", 0.3333, 0.6667, 0.1113], ["Ga", 0.3333, 0.1667, 0.1113], ["Ga", 0.5, 0.5, 0.1113], ["Ga", 0.6667, 0.8333, 0.1113], ["Ga", 0.5, 0.0, 0.1113], ["Ga", 0.6667, 0.3333, 0.1113], ["Ga", 0.8333, 0.6667, 0.1113], ["Ga", 0.8333, 0.1667, 0.1113], ["N", 0.1667, 0.6667, 0.125], ["N", 0.3333, 1.0, 0.125], ["N", 0.1667, 0.1667, 0.125], ["N", 0.3333, 0.5, 0.125], ["N", 0.5, 0.8333, 0.125], ["N", 0.5, 0.3333, 0.125], ["N", 0.6667, 0.6667, 0.125], ["N", 0.8333, 1.0, 0.125], ["N", 0.6667, 0.1667, 0.125], ["N", 0.8333, 0.5, 0.125], ["N", 0.0, 0.8333, 0.125], ["N", 1.0, 0.3333, 0.125], ["Ga", 0.1667, 0.6667, 0.167], ["Ga", 0.3333, 1.0, 0.167], ["Ga", 0.1667, 0.1667, 0.167], ["Ga", 0.3333, 0.5, 0.167], ["Ga", 0.5, 0.8333, 0.167], ["Ga", 0.5, 0.3333, 0.167], ["Ga", 0.6667, 0.6667, 0.167], ["Ga", 0.8333, 1.0, 0.167], ["Ga", 0.6667, 0.1667, 0.167], ["Ga", 0.8333, 0.5, 0.167], ["Ga", 0.0, 0.8333, 0.167], ["Ga", 1.0, 0.3333, 0.167], ["N", 0.0, 0.5, 0.1807], ["N", 0.1667, 0.8333, 0.1807], ["N", 0.0, 0.0, 0.1807], ["N", 0.1667, 0.3333, 0.1807], ["N", 0.3333, 0.6667, 0.1807], ["N", 0.3333, 0.1667, 0.1807], ["N", 0.5, 0.5, 0.1807], ["N", 0.6667, 0.8333, 0.1807], ["N", 0.5, 0.0, 0.1807], ["N", 0.6667, 0.3333, 0.1807], ["N", 0.8333, 0.6667, 0.1807], ["N", 0.8333, 0.1667, 0.1807], ["Ga", 0.0, 0.5, 0.2226], ["Ga", 0.1667, 0.8333, 0.2226], ["Ga", 0.0, 0.0, 0.2226], ["Ga", 0.1667, 0.3333, 0.2226], ["Ga", 0.3333, 0.6667, 0.2226], ["Ga", 0.3333, 0.1667, 0.2226], ["Ga", 0.5, 0.5, 0.2226], ["Ga", 0.6667, 0.8333, 0.2226], ["Ga", 0.5, 0.0, 0.2226], ["Ga", 0.6667, 0.3333, 0.2226], ["Ga", 0.8333, 0.6667, 0.2226], ["Ga", 0.8333, 0.1667, 0.2226], ["N", 0.1667, 0.6667, 0.2364], ["N", 0.3333, 1.0, 0.2364], ["N", 0.1667, 0.1667, 0.2364], ["N", 0.3333, 0.5, 0.2364], ["N", 0.5, 0.8333, 0.2364], ["N", 0.5, 0.3333, 0.2364], ["N", 0.6667, 0.6667, 0.2364], ["N", 0.8333, 1.0, 0.2364], ["N", 0.6667, 0.1667, 0.2364], ["N", 0.8333, 0.5, 0.2364], ["N", 0.0, 0.8333, 0.2364], ["N", 1.0, 0.3333, 0.2364], ["H", 0.3333, 1.0, 0.2582], ["H", 0.1667, 0.1667, 0.2582], ["H", 0.3333, 0.5, 0.2582], ["H", 0.5, 0.8333, 0.2582], ["H", 0.6667, 0.6667, 0.2582], ["H", 0.6667, 0.1667, 0.2582], ["H", 0.8333, 0.5, 0.2582], ["H", 0.0, 0.8333, 0.2582], ["H", 1.0, 0.3333, 0.2582], ["Nd", 0.446, 0.7431, 0.8843], ["Al", 0.0164, 0.2934, 0.6623], ["O", 0.2734, 0.5091, 0.6856], ["Nd", 0.5169, 0.6881, 0.6714], ["O", 0.3087, 0.6624, 0.8097], ["O", 0.3274, 0.9933, 0.6922], ["Al", 0.3522, 0.5443, 0.8248], ["Al", 0.608, 0.8507, 0.7444], ["O", 0.3822, 0.1648, 0.8027], ["O", 0.8389, 0.1512, 0.9614], ["O", 0.6587, 0.019, 0.7581], ["O", 0.2284, 0.8581, 0.7479], ["O", 0.159, 0.8636, 0.6424], ["Nd", 0.8186, 0.7052, 0.7187], ["Al", 0.3707, 0.4072, 0.8774], ["O", 0.2879, 0.6532, 0.9571], ["Al", 0.3169, 0.2902, 0.6615], ["Nd", 0.0765, 0.1776, 0.9246], ["O", 0.5567, 0.1759, 0.8468], ["O", 0.6615, 0.8262, 0.9621], ["O", 0.6018, 0.1703, 0.7186], ["Al", 0.1287, 0.109, 0.8574], ["Al", 0.4353, 0.1545, 0.7115], ["O", 0.525, 0.7315, 0.7738], ["O", 0.0314, 0.7006, 0.8505], ["O", 0.4773, 0.7353, 0.7195], ["O", 0.5311, 0.3267, 0.9117], ["O", 0.6337, 0.9643, 0.8731], ["O", 0.9742, 0.9883, 0.9636], ["O", 0.5407, 0.9685, 0.8102], ["O", 0.6466, 0.5846, 0.7585], ["O", 0.0869, 0.9231, 0.7157], ["O", 0.4691, 0.4566, 0.6448], ["O", 0.9409, 0.3592, 0.6871], ["Al", 0.3108, 0.8205, 0.946], ["O", 0.2364, 0.0277, 0.8642], ["Al", 0.8614, 0.0002, 0.6555], ["O", 0.7253, 0.2405, 0.785], ["O", 0.7081, 0.5554, 0.8584], ["O", 0.0245, 0.9475, 0.8349], ["Al", 0.7265, 0.0839, 0.7967], ["O", 0.2098, 0.2094, 0.6929], ["Al", 0.4727, 0.5454, 0.765], ["O", 0.0642, 0.4834, 0.6411], ["Nd", 0.1369, 0.7014, 0.7864], ["O", 0.8388, 0.9991, 0.9176], ["O", 0.3253, 0.1554, 0.7398], ["Nd", 0.8287, 0.3439, 0.9272], ["Al", 0.4855, 0.7904, 0.8059], ["O", 0.1738, 0.3523, 0.961], ["O", 0.7493, 0.438, 0.6904], ["O", 0.3445, 0.4412, 0.7392], ["O", 0.4871, 0.0284, 0.642], ["O", 0.0013, 0.4818, 0.961], ["Al", 0.8266, 0.4124, 0.802], ["O", 0.657, 0.4265, 0.8065], ["O", 0.7839, 0.8967, 0.7342], ["Al", 0.7294, 0.2107, 0.7469], ["Al", 0.1766, 0.8161, 0.7106], ["Al", 0.0016, 0.3986, 0.7582], ["O", 0.7418, 0.7975, 0.8761], ["O", 0.7769, 0.7397, 0.8114], ["Al", 0.8009, 0.9761, 0.8819], ["O", 0.5407, 0.4915, 0.9596], ["O", 0.1057, 0.9723, 0.9185], ["Al", 0.1462, 0.4817, 0.9452], ["Al", 0.6185, 0.4461, 0.6693], ["O", 0.0756, 0.3994, 0.9119], ["Al", 0.899, 0.0572, 0.753], ["Al", 0.2535, 0.2638, 0.7293], ["Al", 0.9069, 0.4775, 0.7059], ["O", 0.895, 0.589, 0.7856], ["O", 0.9982, 0.6611, 0.7088], ["Al", 0.6862, 0.1331, 0.8586], ["O", 0.8581, 0.4032, 0.7404], ["Al", 0.3465, 0.2874, 0.8162], ["O", 0.8543, 0.5374, 0.9015], ["Al", 0.7394, 0.5896, 0.7895], ["Al", 0.929, 0.9107, 0.8032], ["Al", 0.6194, 0.3726, 0.8426], ["Al", 0.8779, 0.5676, 0.8646], ["Al", 0.1673, 0.9847, 0.7504], ["O", 0.8261, 0.4164, 0.842], ["O", 0.6467, 0.6027, 0.6865], ["O", 0.858, 0.1679, 0.64], ["O", 0.1679, 0.3041, 0.6429], ["Nd", 0.3374, 0.0765, 0.9078], ["O", 0.0355, 0.9033, 0.7764], ["O", 0.477, 0.5613, 0.8972], ["O", 0.6589, 0.3565, 0.6402], ["O", 0.6585, 0.3202, 0.9615], ["Nd", 0.0065, 0.3231, 0.8542], ["O", 0.3485, 0.6885, 0.6399], ["Al", 0.2073, 0.5976, 0.6634], ["O", 0.1802, 0.2378, 0.83], ["O", 0.001, 0.4314, 0.7957], ["Nd", 0.6881, 0.5991, 0.9175], ["O", 0.163, 0.8346, 0.9608], ["O", 0.1588, 0.5433, 0.7458], ["O", 0.2677, 0.8909, 0.8199], ["O", 0.9073, 0.218, 0.7492], ["O", 0.4553, 0.9635, 0.9605], ["O", 0.3127, 0.1506, 0.6401], ["O", 0.9491, 0.1247, 0.6833], ["O", 0.8633, 0.6755, 0.6394], ["Al", 0.9847, 0.8383, 0.6509], ["Nd", 0.6971, 0.2193, 0.6706], ["Al", 0.1359, 0.8768, 0.8437], ["O", 0.2425, 0.2404, 0.8891], ["Al", 0.4287, 0.0539, 0.8191], ["O", 0.4526, 0.3662, 0.8481], ["O", 0.3924, 0.4541, 0.7982], ["O", 0.2803, 0.4899, 0.8585], ["O", 0.6915, 0.873, 0.6427], ["O", 0.0749, 0.1207, 0.7393], ["Al", 0.2876, 0.5999, 0.7185], ["Al", 0.0251, 0.8645, 0.9477], ["Al", 0.0427, 0.0487, 0.7006], ["O", 0.8666, 0.7075, 0.9564], ["O", 0.8082, 0.2357, 0.8845], ["O", 0.2381, 0.7083, 0.6941], ["O", 0.8554, 0.0129, 0.7901], ["O", 0.9876, 0.9859, 0.6342], ["O", 0.911, 0.8853, 0.6803], ["O", 0.3459, 0.1834, 0.9585], ["Al", 0.3269, 0.0073, 0.6547], ["O", 0.5285, 0.6974, 0.8343], ["O", 0.3341, 0.8425, 0.9087], ["Al", 0.8045, 0.9807, 0.9531], ["Al", 0.6896, 0.697, 0.8453], ["Al", 0.5095, 0.3254, 0.9489], ["O", 0.4686, 0.2896, 0.6854], ["O", 0.8017, 0.1501, 0.8308], ["O", 0.9759, 0.1082, 0.8718]]}, "definitions": "The barrier for holes is the channel's valence edge less the insulator's, and that for electrons is the insulator's conduction edge less the channel's. By our own rule, the glass's valence edge passes over one filled level for every 20 anions, which in oxides usually puts it 0.2 to 0.7 eV under the highest, and with nitrogen can put it further. Its conduction edge passes over up to as many empty levels that are spread over fewer than ten atoms.", "run_times": ["r²SCAN and HSE06 on the channel's crystal in our DFT code (4 atoms): 11 s on 16 vCPUs (Intel Xeon).", "melt, quench and vibrations of the glass with PET-MAD, 6 runs (115 atoms): 941 to 2,839 s each on 4 vCPUs (AMD EPYC, Intel Xeon).", "r²SCAN relaxation of the glass in our DFT code, 6 runs (115 atoms): 229 to 498 s each on 16 vCPUs (AMD EPYC, Intel Xeon).", "levels of the glass in our DFT code, once with HSE06 and twice with dielectric-dependent PBE0, 6 runs (115 atoms): 176 to 435 s each on 16 vCPUs (AMD EPYC, Intel Xeon).", "melt and quench of the insulator on the channel with PET-MAD, 10 runs (302 atoms): 724 to 2,618 s each on 16 vCPUs (AMD EPYC, Intel Xeon).", "r²SCAN relaxation of the stack in our DFT code, 10 runs (392 atoms): 469 to 1,526 s each on 16 vCPUs (AMD EPYC, Intel Xeon)."]}